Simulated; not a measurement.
{"what": "Modifying a surface, as before an etch: added Cl, on bare TiN(100)", "coverage": "4 Cl atoms in the cell, which is 5.6 per nm², or 1/2 for each (1×1) cell of the unreconstructed face", "series": "The coverage changes, through 1, 2, 4, 6, 8 and 12 in the cell.", "method": "Plane-wave PAW DFT in our DFT code, with a smooth cutoff centred on 570 eV, a shifted 4×4 mesh, a dipole correction, and Gaussian smearing of 0.2 eV, extrapolated to zero. Slabs and gases were relaxed in r²SCAN+rVV10. RPBE and rev-vdW-DF2 are single points on the r²SCAN+rVV10 structures and lattice, and of those only rev-vdW-DF2 has dispersion. The cell keeps the untreated lattice, so a modified layer can be strained. Energies have no zero-point, thermal or spin–orbit terms, and none is a barrier. Each slab's energy had a search for lower electronic states, spin-polarised ones included. Each gas is the lowest of a few shapes, in each functional's own lowest spin, which needn't be the measured ground state.", "starting_surface": "Ti₃₂N₃₂, over 71.4 Å². The slab was cut from the bulk crystal, with 4 atomic layers. The lowest 2 are held at the bulk's places.", "search": "Basin hopping with short anneals, on the learned potentials PET-MAD-XS and PET-MAD-S (1.6), which have no spin, tried 6,511 structures, with the added atoms on the surface, in its bonds and beneath it. The lowest structures with other added elements were also tried here, first on a learned potential. The surface's own atoms could move, but none was added or lost. A structure didn't count if a molecule had come off, if two like added atoms had bonded, if one lay among the held atoms, or if it stood over 6 Å above the starting top. DFT calculated 4 of them and relaxed 1, with PET-MAD-S choosing the optimiser's steps. DFT ranked them without spin, apart from the few that had a search for lower states. The lowest in this cell needn't be the real surface's form, nor one that it can reach.", "known_errors": "This surface's values haven't been checked against measurements. On elemental metals, r²SCAN+rVV10 overbound 14 measured adatoms by a mean 12% of their bonds (0.41 eV), and RPBE erred by 5%. Against nine measured enthalpies of reactions among main-group gases, the bare electronic energies were off by a mean 2% (0.16 eV) in r²SCAN+rVV10, 8% in RPBE, 5% in rev-vdW-DF2 and 2% in HSE06. Against four of tungsten's fluorides, which also lack spin–orbit coupling, r²SCAN+rVV10 overbound by a mean 7% (0.9 eV). Removal energies haven't been checked against measurements, and aren't etch rates. They can jump by several eV between coverages, with how well the hole heals. Of about 1,600 whose remaining atoms another calculation also reached, a fifth were over 10% lower with the rest in its lowest known form. RPBE's removal energies can be far below the others'. In one test each on Si, TiN and HfO₂, relaxing the slabs in RPBE at its own volume raised them by 1, 5 and 19% (up to 0.65 eV), which closed under a fifth of that difference. A second search, twice as hard and from another seed, ended over 0.05 eV a cell above or below the first in 3 of 78 plain overlayers, and in 33 of 76 rebuilt layers. Those 33 differed by a median 3% of the mean reaction energy (0.04 eV), and four by over 10%. On the same structures and one k-point, VASP differed from our DFT code by a mean 0.7% in both 173 reaction energies (0.01 eV) and 100 removal energies (0.03 eV). We relaxed six structures on this face again in r²SCAN+rVV10, on a slab with two more free layers. That raised their mean reaction energies by 1 to 5% (0.05 to 0.13 eV), and moved their changes of the work function by at most 4%.", "lowest_structure_in_r²SCAN+rVV10": "The added atoms lie on the surface, and break none of its back bonds.", "reaction_energies_eV (negative is downhill)": [{"reaction": "1/2 Cl₂(g) → Cl(surface)", "mean_from_the_starting_surface": {"r²SCAN+rVV10": -2.61, "RPBE": -1.99, "rev-vdW-DF2": -2.3}, "methods_on_its_sign": "they agree", "mean_from_2_to_4_in_the_cell": {"r²SCAN+rVV10": -2.48, "RPBE": -1.83, "rev-vdW-DF2": -2.19}}, {"reaction": "Cl(g) → Cl(surface)", "mean_from_the_starting_surface": {"r²SCAN+rVV10": -3.92, "RPBE": -3.28, "rev-vdW-DF2": -3.72}, "methods_on_its_sign": "they agree"}, {"reaction": "HCl(g) → Cl(surface) + 1/2 H₂(g)", "mean_from_the_starting_surface": {"r²SCAN+rVV10": -1.65, "RPBE": -1.08, "rev-vdW-DF2": -1.44}, "methods_on_its_sign": "they agree"}], "taking_off_an_atom": {"about": "The energy to take one atom of the surface into the gas, alone or with ligands from within 5 Å. PET-MAD-S ranked up to 12 unlike atoms that have enough within that reach, mostly with only their own and the nearest others, and DFT relaxed what the easiest of those left behind. That had no further search, so each value is an upper bound on its reaction's energy in this cell. A lone atom was taken from a modified site. Bonds and moves are net changes, since a like atom can drop into the hole. Only these products were tried.", "from_this_surface": [{"leaves_as": "TiCl(g)", "its_unpaired_electrons_in_r²SCAN+rVV10": 3, "energy_eV": {"r²SCAN+rVV10": 7.59, "RPBE": 6.43, "rev-vdW-DF2": 7.97}, "methods_on_the_sign": "they agree", "bonds_cut": {"Ti–N": 5}, "its_ligands": "It had 1 of its 1 ligand already.", "atoms_tried": 2, "largest_move_of_the_rest_Å": 0.12}, {"leaves_as": "TiCl₄(g)", "its_unpaired_electrons_in_r²SCAN+rVV10": 0, "energy_eV": {"r²SCAN+rVV10": 5.19, "RPBE": 2.94, "rev-vdW-DF2": 4.73}, "methods_on_the_sign": "they agree", "bonds_cut": {"Ti–N": 5, "Ti–Cl": 4}, "its_ligands": "It had none of its 4 ligands, and took 4 from other atoms.", "atoms_tried": 1, "largest_move_of_the_rest_Å": 0.32}], "from_the_starting_surface": [{"leaves_as": "Ti(g)", "its_unpaired_electrons_in_r²SCAN+rVV10": 4, "energy_eV": {"r²SCAN+rVV10": 8.52, "RPBE": 8.07, "rev-vdW-DF2": 9.17}, "methods_on_the_sign": "they agree", "bonds_cut": {"Ti–N": 5}, "atoms_tried": 1, "largest_move_of_the_rest_Å": 0.13}]}, "the_modified_layer": {"about": "All in r²SCAN+rVV10, as means over each group. For the surface's own atoms, two numbers are the values before and after the modification. Bonds are judged by distance. A back bond joins two of the starting surface's atoms, other than H and terminal groups, and counts as broken once it's 25% longer or another atom has gone into it. ICOHP (more negative for a stronger covalent bond, and not a bond energy) and the bond order ICOBI come from our DFT code's own, still provisional projection, and compare only between bonds of the same elements. Bader's charges are left out where their basins are in doubt. Löwdin's depend on the projection, and show only trends.", "added_atoms": [{"atoms": "4 Cl, bonded to 1 Ti", "height_over_those_Å": 2.24, "Bader_charge_e": -0.56, "Löwdin_charge_e": -0.29, "Cl–Ti": {"length_Å": 2.235, "ICOHP_eV": -4.84, "ICOBI": 0.97}}], "lowest_and_highest_added_atom_over_the_starting_top_Å": [2.38, 2.38], "mean_distance_to_the_nearest_like_added_atom_Å": {"Cl": 4.22}, "the_surface's_atoms": [{"atoms": "4 Ti, bonded to 1 Cl of the added atoms", "rise_Å": 0.31, "Bader_charge_e": [1.84, 2.0], "change_of_Löwdin_charge_e": 0.09, "back_bonds_an_atom": {"before": 5.0, "kept": 5.0}, "kept_back_bonds": {"to": "N", "length_Å": [2.092, 2.155], "ICOHP_eV": [-3.52, -3.02], "ICOBI": [0.578, 0.482]}}], "broken_back_bonds_in_the_cell": 0}, "levels_eV": {"work_function_before_and_after": {"r²SCAN+rVV10": [2.8, 5.92], "RPBE": [2.63, 5.72], "rev-vdW-DF2": [3.19, 6.0]}, "its_change": {"r²SCAN+rVV10": 3.12, "RPBE": 3.09, "rev-vdW-DF2": 2.82}}, "other_structures": {"others_that_r²SCAN+rVV10_relaxed_to_within_0.01_to_0.2_eV_a_cell": 0}, "structure": {"about": "Relaxed in r²SCAN+rVV10, in Cartesian Å, and without its 32 deepest atoms.", "cell": [[8.449, 0.0, 0.0], [0.0, 8.449, 0.0], [0.0, 0.0, 26.0]], "added": ["Cl 4.23 4.23 10.77", "Cl 4.22 0.00 10.77", "Cl 0.00 4.22 10.77", "Cl 0.00 0.00 10.77"], "others": ["Ti 4.22 4.22 8.53", "Ti 8.45 4.22 8.53", "Ti 4.22 8.45 8.53", "Ti 0.00 0.00 8.53", "N 4.22 6.34 8.30", "N 2.11 0.00 8.30", "N 0.00 2.11 8.30", "N 2.11 4.22 8.30", "N 4.22 2.11 8.30", "N 6.34 4.22 8.30", "N 0.00 6.34 8.30", "N 6.34 0.00 8.30", "Ti 2.11 2.11 8.23", "Ti 6.34 6.34 8.23", "Ti 2.11 6.34 8.23", "Ti 6.34 2.11 8.23", "N 0.00 4.22 6.26", "N 0.00 0.00 6.26", "N 4.22 4.22 6.26", "N 4.22 0.00 6.26", "N 2.11 6.34 6.24", "N 2.11 2.11 6.24", "N 6.34 6.34 6.24", "N 6.34 2.11 6.24", "Ti 6.34 4.22 6.22", "Ti 2.11 4.22 6.22", "Ti 4.22 2.11 6.22", "Ti 0.00 6.34 6.22", "Ti 6.34 8.45 6.22", "Ti 0.00 2.11 6.22", "Ti 4.22 6.34 6.22", "Ti 2.11 0.00 6.22"]}, "run_times": ["r²SCAN+rVV10 relaxation of the starting surface in our DFT code, with other functionals' single points (64 atoms): 906 s on 16 vCPUs (AMD EPYC).", "r²SCAN+rVV10 relaxations of a gas in our DFT code, with other functionals' single points, 7 runs (1 to 5 atoms): 29 to 2,824 s each on 8 vCPUs (AMD EPYC).", "relaxations with the treatment undone, on the learned potential PET-MAD-S (1.6): 18 s on 32 vCPUs (AMD EPYC).", "r²SCAN+rVV10 relaxations of the surfaces that products leave behind, in our DFT code, with other functionals' single points, 3 runs (63 to 66 atoms): 399 to 1,055 s each on 32 vCPUs (AMD EPYC, AMD EPYC 9755).", "basin hopping on the learned potentials PET-MAD-XS and PET-MAD-S (1.6), 2 runs (68 atoms): 641 to 680 s each on 16 vCPUs (AMD EPYC).", "r²SCAN+rVV10 relaxations of a coverage's candidates in our DFT code, with other functionals' single points (68 atoms): 887 s on 32 vCPUs (AMD EPYC).", "relaxations with a learned potential, and not DFT (68 atoms): 1 s on one shared H100."]}